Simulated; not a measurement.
{"formula": "La2ZnGa3Al4", "space_group": "P-4m2", "property": "optical response and colour of a metal", "method": {"name": "r²SCAN", "program": "dft", "known_error": "In our tests on 21 metals, its reflectance near 633 nm missed the measured one by 4 percentage points in the median, but by 19 to 28 in copper, TiN and AuAl₂, and in an earlier test by 38 in VN."}, "notes": ["The spectrum is that of independent particles, without local fields or spin–orbit coupling. The free electrons' damping isn't calculated, but taken as 0.1 eV. The transitions between bands are smeared by 0.1 eV, and their lifetimes, which would smooth peaks and dips, are left out.", "A reflectance is a flat surface's at normal incidence, and the colour is that of its mirror reflection in daylight. They and ε are means over polarisations. The film is free-standing and has that mean ε, and the sunlight is AM1.5G. The sphere is far smaller than the wavelength, and a value for a range is a mean over photon energy. The dip is the lowest clear local minimum from 390 to 750 nm, and its place is only rough.", "r²SCAN misplaces the f levels of La, so the transitions from or to them are unreliable.", "The lowest plasmon is taken as the first energy at which ε₁ rises through zero with an ε₂ under 2, or under 5 if that zero is sharp. The strongest peak of energy loss can lie far higher. Over 8 eV ε₁ often grazes zero, so the plasmon can be many eV wide, and another zero could have counted. Its energy hasn't been tested against measurement."], "values": {"unscreened_plasma_energy_of_free_electrons_eV": 4.13, "least_unscreened_plasma_energy_over_polarisations_eV": 3.55, "polarisation_of_plasmon_and_onset": "across c", "lowest_plasmon_eV": 13.49, "interband_onset_eV": null, "reflectance_percent": {"450 nm": 59, "550 nm": 59, "633 nm": 60, "650 nm": 61}, "permittivity_at_633_nm": {"ε1": -2.0, "ε2": 28}, "dip_in_reflectance": {"wavelength_nm": 480, "reflectance_percent": 57}, "interband_ε2": {"0.5 eV": 36, "0.75 eV": 51, "1 eV": 49, "1.25 eV": 34, "1.5 eV": 32, "2 eV": 28, "3 eV": 22, "5 eV": 6.9}, "plasmonic_quality_−ε1/ε2_at_633_nm": 0.07, "colour_CIELAB": {"L*": 81, "a*": 1, "b*": 0, "C*": 1}, "sunlight_absorbed_by_an_opaque_piece_percent": 38, "daylight_through_a_10_nm_film_percent": 17, "width_of_hyperbolic_range_eV": 0.0, "absorption_of_a_small_sphere_in_water_um2_per_um3": {"400 to 700 nm": 11, "700 to 1350 nm": 4.0}, "mean_interband_ε2_from_800_to_2500_nm": 41}, "structure": {"cell": {"a": 4.382, "c": 10.583}, "sites": [["La", "2g", 0, 0.5, 0.2433], ["Zn", "1a", 0, 0, 0], ["Ga", "1b", 0.5, 0.5, 0], ["Ga", "2g", 0, 0.5, 0.6351], ["Al", "1c", 0.5, 0.5, 0.5], ["Al", "1d", 0, 0, 0.5], ["Al", "2g", 0, 0.5, 0.873]], "relaxed_in": "r²SCAN", "starting_structure": "a calculated one from the Alexandria database"}, "ground_state": {"method": "r²SCAN", "program": "dft", "energy_above_hull_meV_per_atom": 26, "magnetic_order": "none"}, "notes_on_the_results": {"notes": ["The free electrons' plasma energy is 4.13 eV (4.4 across c and 3.6 along c). The plasmon is given for light polarised across c, where the crystal conducts best. That polarisation's ε₁ first rises through zero at 0.66 eV, but with an ε₂ of 54 that is too damped to count as a plasmon. The lowest zero that is sharp, or has little loss, is the plasmon at 13.49 eV.", "Up to 8 eV, the mean ε₂ of the transitions between bands has a local peak of 54 at 0.8 eV. For light polarised across c, the ε₂ of the transitions between bands is already over 1 at 0.3 eV, the lowest energy that is looked at, so no onset is given. A clear window, in which it stays under 1 just above the plasmon, is looked for only where the plasmon lies under 5 eV.", "At 633 nm, by axis, ε is −3.2 + 28i across c and 0.53 + 29i along c.", "The absorption of a small sphere of it in water has no strong, clear peak between 0.5 and 5 eV, but rises to 70 μm² per μm³ by 5 eV. The sphere's plasmon needs ε₁ near −3.5 and a small ε₂.", "From 0.84 eV to 1.40 eV, ε₁ is negative for one polarisation and positive for another, and that is the widest of several such stretches. But to count as hyperbolic it has to be larger in size than ε₂ in both, and no such range is 0.05 eV wide. Within that stretch it comes nearest at 1.03 eV, where ε is −10 + 50i across c and 10 + 46i along c."]}, "run_times": {"this_property": ["r²SCAN single point with independent-particle optics (10 atoms, 294 k-points, 147-point k-mesh for the optics, 127 bands, k·p interpolation between the k-points): 84 s on 4 vCPUs (AMD EPYC)."]}}